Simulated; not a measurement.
{"formula": "NbV2Ru3", "space_group": "P4/mmm", "property": "plasma frequency and Fermi velocity", "method": {"name": "r²SCAN", "program": "The DFT code and BoltzTraP2 26.3.1", "known_error": "In our tests on 28 metals, its plasma frequencies missed the measured ones by 13% in the median and were mostly too high, most of all in the magnets Fe and FeSn, at 1.7 and 2.6 times the measured."}, "notes": ["BoltzTraP2 interpolated the bands from 1445 irreducible k-points. The sums over the Fermi surface are at 300 K, without spin–orbit coupling. The plasma frequency is Drude's, unscreened. All electrons are taken to have one mean free path λ, which isn't calculated. Correlations that make electrons heavier are left out."], "values": {"plasma_frequency_eV": 4.33, "rms_fermi_velocity_1e5_m_per_s": 3.82, "resistivity_times_mean_free_path_1e-16_ohm_m2": 12.0, "lowest_plasma_frequency_eV": 2.27, "highest_plasma_frequency_eV": 5.06, "resistivity_times_mean_free_path_along_best_axis_1e-16_ohm_m2": 8.97, "resistivity_times_mean_free_path_along_worst_axis_1e-16_ohm_m2": 36.0}, "structure": {"cell": {"a": 2.935, "c": 9.904}, "sites": [["Nb", "1a", 0, 0, 0], ["V", "2g", 0, 0, 0.3408], ["Ru", "1d", 0.5, 0.5, 0.5], ["Ru", "2h", 0.5, 0.5, 0.2026]], "relaxed_in": "r²SCAN", "starting_structure": "a calculated one from the Open Quantum Materials Database"}, "ground_state": {"method": "r²SCAN", "program": "dft", "energy_above_hull_meV_per_atom": 12, "magnetic_order": "none"}, "notes_on_the_results": {"notes": ["The plasma frequency is 5.06 eV in the ab plane and 2.27 along c, with a root mean square of 4.33. On their own k-mesh, these sums have 0.70 states per eV and atom at the Fermi level.", "The resistivity times λ is 8.97 × 10⁻¹⁶ Ω m² in the ab plane and 36.0 along c, with a harmonic mean of 12.0."]}, "run_times": {"this_property": ["r²SCAN single point with band energies, 5 runs (6 atoms, 512 k-points): from 14 s (bands at 98 k-points) to 24 s (bands at 320 k-points) on 4 vCPUs (AMD EPYC), summing to 95 s.", "r²SCAN single point with band energies, 2 runs (6 atoms, 512 k-points): 11 s (bands at 576 k-points) and 19 s (bands at 1,445 k-points) on 16 vCPUs (AMD EPYC).", "BoltzTraP2, band interpolation and Boltzmann transport, 4 runs (6 atoms, 10 bands): from 8 s (98 irreducible k-points) to 22 s (1,445 irreducible k-points) on 4 vCPUs (AMD EPYC), summing to 48 s.", "Together these used 18 vCPU-minutes."]}}